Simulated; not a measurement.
{"formula": "K4Pa3NpSe8", "space_group": "R-3m", "property": "orbital make-up of the electronic states", "method": {"name": "r²SCAN+rVV10, with Löwdin's projections of the states", "program": "our DFT code", "known_error": "In our tests on 61 crystals, our DFT code and VASP agreed within 0.05 eV on a centre and 1 point on a share nine times in ten, but another choice of orbitals often changes a share by 10 to 60% of itself, and typically moves a centre by 0.1 eV, or by 0.3 for an early metal's d and 0.7 for a metal's p."}, "notes": ["Our DFT code projects the states on free atoms' orbitals, made orthogonal by Löwdin's method, and our own script averages over energy, so counts and shares are approximate.", "A shell's centre is the mean energy of the middle 80% of its filled states, over all its element's atoms, and its marks are the means around their 10% and 90% points. Its count includes its share of the bonds, so a formally empty shell has one too.", "Energies are from the valence-band top, and states are counted down to −12 eV, or −17 for K 3p, Pa 6d, Np 6d and Se 4p. A shell may have gaps between its marks, so its centre is a mean and needn't be a level. Weight in a distant band can pull a mark far out, and the centre too.", "In reality the 5f states of Pa and Np are much changed by spin–orbit coupling and by correlation, which are left out, so their figures are only a rough guide.", "The shares of the highest filled and the lowest empty state are means over any states that are degenerate with them. Those within 0.3 eV can differ, since a flatter band nearby can outweigh that state.", "The rest of the states lies in shells that aren't named, such as most elements' outer s, or in no orbital, as between the atoms. Most metals' empty p shells aren't projected on, so their neighbours' counts and shares take in part of that weight.", "The d shells of Pa and Np are wide enough to take in part of the neighbours' states, so their weight in the filled states can be too high.", "These states are calculated without spin–orbit coupling, which would split Se 4p.", "The remaining notes are on the crystal's structure and ground state.", "Few compounds of Pa have been made, so a missing competing phase is likelier than usual.", "A partly filled 5f shell has several states in r²SCAN, and a calculation can end in one that is up to 0.1 eV per atom above the lowest, with another gap and another ranking of the magnetic orders.", "The ground state's moments on protactinium and neptunium are the spins alone, without the orbital moments that spin–orbit coupling brings. The real moments on protactinium and neptunium, and their order, may be quite different, or they may vanish.", "r²SCAN puts the filled 5f levels of protactinium and neptunium too high and the empty ones too low, so the real gap may be much wider than r²SCAN's.", "r²SCAN+rVV10 can choose the wrong magnetic order, or give one to a crystal that really has none."], "caution": "The crystal's structure or ground state is in some doubt; see the notes after the results.", "values": {"filled_shells": {"K 3p": {"electrons_per_atom": 6.0, "centre_eV": -15.22, "lower_mark_eV": -15.4, "upper_mark_eV": -14.9}, "Pa 6d": {"electrons_per_atom": 2.5, "centre_eV": null, "lower_mark_eV": null, "upper_mark_eV": -0.2}, "Pa 5f": {"electrons_per_atom": 1.8, "centre_eV": -0.85, "lower_mark_eV": -3.5, "upper_mark_eV": -0.1}, "Np 6d": {"electrons_per_atom": 2.0, "centre_eV": null, "lower_mark_eV": null, "upper_mark_eV": -2.2}, "Np 5f": {"electrons_per_atom": 4.2, "centre_eV": -1.55, "lower_mark_eV": -2.9, "upper_mark_eV": -1.3}, "Se 4p": {"electrons_per_atom": 4.6, "centre_eV": -3.77, "lower_mark_eV": -4.9, "upper_mark_eV": -3.0}}, "shares_within_0.3_eV_of_the_valence_band_top_percent": {"Pa 5f": 66, "Pa 6d": 23, "Se 4p": 4, "Np 6d": 3, "Np 5f": 1, "the rest": 4}, "shares_within_0.3_eV_of_the_conduction_band_bottom_percent": {"Pa 5f": 37, "Pa 6d": 28, "Np 6d": 18, "Se 4p": 6, "Np 5f": 2, "the rest": 8}, "shares_of_the_highest_filled_state_percent": {"Pa 6d": 49, "Pa 5f": 31, "Se 4p": 8, "Np 5f": 3, "the rest": 9}, "shares_of_the_lowest_empty_state_percent": {"Pa 6d": 52, "Np 6d": 22, "Se 4p": 10, "Pa 5f": 3, "the rest": 12}}, "structure": {"cell": {"a": 8.385, "c": 23.045}, "sites": [["K", "3a", 0, 0, 0], ["K", "9e", 0.5, 0, 0], ["Pa", "9d", 0.5, 0, 0.5], ["Np", "3b", 0, 0, 0.5], ["Se", "6c", 0, 0, 0.2394], ["Se", "18h", 0.1663, 0.8337, 0.0949]], "relaxed_in": "r²SCAN+rVV10", "starting_structure": "a calculated one from the Alexandria database"}, "ground_state": {"method": "r²SCAN+rVV10", "program": "our DFT code", "energy_above_hull_meV_per_atom": 30, "magnetic_order": "antiferromagnetic"}, "notes_on_the_results": {"notes": ["Part of Pa 6d lies far down, among the s bands, which pull its lower mark down to −12.3 eV, and can pull its centre too, which comes out at −4.29 eV, so neither is given as a value.", "Part of Np 6d lies far down, among the s bands, which pull its lower mark down to −13.5 eV, and can pull its centre too, which comes out at −5.00 eV, so neither is given as a value.", "The highest energy at which K 3p holds most of the states is −15.09 eV, and the next band begins 0.65 eV above that.", "The remaining notes are on the crystal's structure and ground state.", "The ground state's band edges weren't searched for again with spin–orbit coupling, so its gap with that may be too wide."]}, "run_times": {"this_property": ["Our DFT code, r²SCAN+rVV10 single point with density of states (32 atoms, 4×4×4 k-mesh, 8×8×8 k-mesh for the density of states, spin-polarised): 5.2 min on 16 vCPUs (AMD EPYC)."]}}